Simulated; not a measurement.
{"formula": "SrCa2Ag2Al7", "space_group": "R-3m", "property": "surface energy and work function", "of": {"face": "(1 0 -1 1)", "termination": "half a plane of Sr, with Al at 0.37 Å beneath it as cut"}, "method": {"name": "r²SCAN on a slab", "program": "dft", "known_error": "In our r²SCAN tests, work functions were 0.2 eV too low on average and up to 0.7 (37 faces of 16 crystals), and five elements' mean surface energies within 21% of measurement; compounds' are untested."}, "notes": ["The surface stress is rough: in our test on one face of a metal, it went from 0.8 to 1.9 N/m with the mesh and the thickness.", "The cut leaves half of one plane on each side, and a face that ends in a whole plane can have very different values.", "The slab is bare and stoichiometric. A learned potential (PET-OMat) chose its cut and starting positions, from which r²SCAN relaxed it. A reconstruction may have been missed, and no other thickness was tried."], "structure": {"cell": {"a": 5.657, "c": 26.843}, "sites": [["Sr", "3a", 0, 0, 0], ["Ca", "6c", 0, 0, 0.1435], ["Ag", "6c", 0, 0, 0.3358], ["Al", "3b", 0, 0, 0.5], ["Al", "18h", 0.1636, 0.8364, 0.2509]], "relaxed_in": "r²SCAN", "starting_structure": "a calculated one from the Open Quantum Materials Database", "slab": {"atoms": 72, "thickness_A": 14.5, "surface_cell": {"a": 9.53, "b": 11.31, "gamma": 72.7}}}, "values": {"surface_energy_J_per_m2": 0.99, "work_function_eV": 2.88, "tensile_surface_stress_averaged_over_directions_N_per_m": 1.0, "outer_atoms_move_out_from_slab_middle_A": {"Sr": -0.12}}, "ground_state": {"method": "r²SCAN", "program": "dft", "energy_above_hull_meV_per_atom": 0, "magnetic_order": "none"}, "notes_on_the_results": {"notes": ["The cut breaks 15.5 Ca–Al (3.27 to 3.32 Å), 11.7 Sr–Al (3.59 Å), 7.8 Al–Al (2.78 Å), 5.8 Sr–Ag (3.27 Å), 3.9 Ag–Al (2.79 Å), 3.9 Ca–Ca (3.49 Å), 1.9 Ag–Ag (3.27 Å) and 1.9 Sr–Ca (3.85 Å) bonds per nm², for the two new faces together.", "Another cut of this face gives 0.98 J/m², as the mean of its two sides."]}, "run_times": {"this_property": ["The learned potential PET-OMat, first guess at the structure, which DFT may not use (12 atoms): 14 s on 4 vCPUs (AMD EPYC).", "The learned potential PET-OMat, screening and relaxations of candidate slabs, 3 runs (at most 112 atoms): from 42 s (1 face) to 2.5 min (12 faces) on 16 vCPUs, summing to 4.1 min.", "r²SCAN relaxation in a fixed cell, 5 runs (cell with vacuum): from 27 s (36 atoms, 28 k-points, 4 steps) to 82 s (36 atoms, 28 k-points, 10 steps) on 16 vCPUs, summing to 4.4 min.", "r²SCAN single point, 10 runs: from 20 s (24 atoms, 100 k-points, cell with vacuum) to 2.2 min (48 atoms, 60 k-points, cell with vacuum) on 16 vCPUs, summing to 11 min.", "Together these used 5.1 vCPU-hours.", "These runs were for 5 cuts of its faces together."]}}